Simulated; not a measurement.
{"formula": "Cs3AlO3", "space_group": "P2_1/c", "property": "orbital make-up of the electronic states", "method": {"name": "r²SCAN, with Löwdin's projections of the states", "program": "our DFT code", "known_error": "In our tests on 61 crystals, our DFT code and VASP agreed within 0.05 eV on a centre and 1 point on a share nine times in ten, but another choice of orbitals often changes a share by 10 to 60% of itself, and typically moves a centre by 0.1 eV, or by 0.3 for an early metal's d and 0.7 for a metal's p."}, "notes": ["Our DFT code projects the states on free atoms' orbitals, made orthogonal by Löwdin's method, and our own script averages over energy, so counts and shares are approximate.", "A shell's centre is the mean energy of the middle 80% of its filled states, over all its element's atoms, and its marks are the means around their 10% and 90% points. Its count includes its share of the bonds, so a formally empty shell has one too.", "What a shell has below the lowest energy that is counted, as in the 2s bands of N, O and F, is left out, so its count can be short.", "Energies are from the valence-band top, and states are counted down to −12 eV, or −17 for Cs 5p. A shell may have gaps between its marks, so its centre is a mean and needn't be a level. Weight in a distant band can pull a mark far out, and the centre too.", "The shares of the highest filled and the lowest empty state are means over any states that are degenerate with them. Those within 0.3 eV can differ, since a flatter band nearby can outweigh that state.", "The empty d shell of Cs isn't projected on, so the other atoms' shares take in part of that weight.", "These states are calculated without spin–orbit coupling, which would split Cs 5p.", "The remaining notes are on the crystal's structure and ground state.", "The gap in r²SCAN is typically 20 to 30% too narrow, by our tests."], "caution": "Some of these results are doubtful; see the notes after them.", "structure": {"cell": {"a": 7.922, "b": 12.763, "c": 7.209, "beta": 114.61}, "sites": [["Cs", "4e", 0.019, 0.1509, 0.4369], ["Cs", "4e", 0.2258, 0.0625, 0.0144], ["Cs", "4e", 0.4266, 0.6959, 0.6317], ["Al", "4e", 0.3592, 0.5446, 0.0138], ["O", "4e", 0.1731, 0.5994, 0.8032], ["O", "4e", 0.3346, 0.5614, 0.2421], ["O", "4e", 0.4142, 0.0892, 0.4678]], "relaxed_in": "r²SCAN", "starting_structure": "a calculated one from the Materials Project"}, "values": {"filled_shells": {"Cs 5p": {"electrons_per_atom": 5.9, "centre_eV": -8.0, "lower_mark_eV": -8.8, "upper_mark_eV": -7.3}, "Al 3p": {"electrons_per_atom": 0.8, "centre_eV": -2.44, "lower_mark_eV": -7.1, "upper_mark_eV": -0.7}, "O 2p": {"electrons_per_atom": 5.3, "centre_eV": -1.14, "lower_mark_eV": -3.3, "upper_mark_eV": -0.1}}, "shares_within_0.3_eV_of_the_valence_band_top_percent": {"O 2p": 94, "the rest": 6}, "shares_within_0.3_eV_of_the_conduction_band_bottom_percent": {"O 2p": 3, "the rest": 96}, "shares_of_the_highest_filled_state_percent": {"O 2p": 95, "the rest": 5}, "shares_of_the_lowest_empty_state_percent": {"O 2p": 1, "the rest": 98}}, "ground_state": {"method": "r²SCAN", "program": "our DFT code", "energy_above_hull_meV_per_atom": 0, "magnetic_order": "none"}, "notes_on_the_results": {"notes": ["The highest energy at which Cs 5p holds most of the states is −7.09 eV, and the next band begins 3.30 eV above that.", "The rest of the states lies in shells that aren't named, such as most elements' outer s, or in no orbital, as between the atoms. At the conduction-band bottom it is so large that the named shells are a poor description. Most metals' empty p shells aren't projected on, so their neighbours' counts and shares take in part of that weight.", "The remaining notes are on the crystal's structure and ground state.", "An estimate puts this formula's other structure higher. It rests on a stored DFT result in ABINIT's r²SCAN, shifted by a fit to the scale of our DFT code's r²SCAN. Only the shift depends on a structure that a learned potential relaxed."]}, "run_times": {"this_property": ["Our DFT code, r²SCAN single point with density of states (28 atoms, 48 k-points, 360-point k-mesh for the density of states): 86 s on 16 vCPUs (AMD EPYC)."]}}